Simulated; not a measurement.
{"formula": "MnCr2VTe6", "space_group": "R3", "property": "orbital make-up of the electronic states", "method": {"name": "r²SCAN+rVV10, with Löwdin's projections of the states", "program": "our DFT code", "known_error": "In our tests on 61 crystals, our DFT code and VASP agreed within 0.05 eV on a centre and 1 point on a share nine times in ten, but another choice of orbitals often changes a share by 10 to 60% of itself, and typically moves a centre by 0.1 eV, or by 0.3 for an early metal's d and 0.7 for a metal's p."}, "notes": ["Our DFT code projects the states on free atoms' orbitals, made orthogonal by Löwdin's method, and our own script averages over energy, so counts and shares are approximate.", "A shell's centre is the mean energy of the middle 80% of its filled states, over all its element's atoms, and its marks are the means around their 10% and 90% points. Its count includes its share of the bonds, so a formally empty shell has one too.", "Energies are from the Fermi level, and states are counted down to −12 eV, or −17 for Cr 3d, V 3d, Te 5s and Te 5p. A shell may have gaps between its marks, so its centre is a mean and needn't be a level. Weight in a distant band can pull a mark far out, and the centre too.", "Densities of states are of both spins, and are converged to about 5%, except beside narrow peaks and in dips. Those at the Fermi level are averaged over about 0.1 eV, so beside a steep edge they take in its tail.", "The rest of the states lies in shells that aren't named, such as most elements' outer s, or in no orbital, as between the atoms. Most metals' empty p shells aren't projected on, so their neighbours' counts and shares take in part of that weight.", "These states are calculated without spin–orbit coupling, which would split Te 5p.", "The remaining notes are on the crystal's structure and ground state.", "r²SCAN+rVV10 can give a metal moments that are too large, or that the real one lacks, and can choose the wrong order."], "values": {"filled_shells": {"Mn 3d": {"electrons_per_atom": 5.4, "centre_eV": -3.66, "lower_mark_eV": -4.7, "upper_mark_eV": -1.9}, "Cr 3d": {"electrons_per_atom": 4.9, "centre_eV": -2.32, "lower_mark_eV": -4.3, "upper_mark_eV": -1.1}, "V 3d": {"electrons_per_atom": 3.8, "centre_eV": -1.46, "lower_mark_eV": -3.9, "upper_mark_eV": -0.3}, "Te 5s": {"electrons_per_atom": 1.8, "centre_eV": -11.37, "lower_mark_eV": -12.3, "upper_mark_eV": -9.1}, "Te 5p": {"electrons_per_atom": 4.5, "centre_eV": -2.99, "lower_mark_eV": -5.1, "upper_mark_eV": -1.0}}, "states_at_the_fermi_level_per_eV_per_atom": 0.48, "mean_states_per_eV_per_atom_in_ranges_from_the_fermi_level": {"−1.5 to 0 eV": 0.61, "−0.3 to 0 eV": 0.39, "0 to 0.3 eV": 0.5, "0 to 1.5 eV": 0.49}, "shares_at_the_fermi_level_percent": {"Te 5p": 47, "V 3d": 24, "Cr 3d": 16, "Mn 3d": 6, "Te 5s": 4, "the rest": 4}, "states_at_the_fermi_level_per_eV_per_atom_of_its_element": {"Mn 3d": 0.26, "Cr 3d": 0.38, "V 3d": 1.14, "Te 5s": 0.029, "Te 5p": 0.37}}, "structure": {"cell": {"a": 6.936, "c": 18.288}, "sites": [["Mn", "3a", 0, 0, 0], ["Cr", "3a", 0, 0, 0.1876], ["Cr", "3a", 0, 0, 0.6876], ["V", "3a", 0, 0, 0.4977], ["Te", "9b", -0.0017, 0.3154, 0.095], ["Te", "9b", 0.0195, 0.669, 0.2607]], "relaxed_in": "r²SCAN+rVV10", "starting_structure": "a calculated one from the Alexandria database"}, "ground_state": {"method": "r²SCAN+rVV10", "program": "our DFT code", "energy_above_hull_meV_per_atom": 64, "magnetic_order": "ferromagnetic"}, "notes_on_the_results": {"notes": ["Within 1.5 eV of the Fermi level the density of states, per eV and atom and averaged over about 0.1 eV, is highest (0.98) at −1.40 eV. Within 1.5 eV of the Fermi level it is lowest (0.16) at +0.50 eV."]}, "run_times": {"this_property": ["Our DFT code, r²SCAN+rVV10 single point with density of states (10 atoms, 6×6×6 k-mesh, 12×12×12 k-mesh for the density of states, spin-polarised): 2.5 min on 16 vCPUs (AMD EPYC)."]}}